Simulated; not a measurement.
{"formula": "C10H16O4S2", "space_group": "P-1", "property": "phonon spectrum", "method": {"name": "harmonic phonons by finite displacements in r²SCAN+rVV10", "program": "The DFT code for the forces and phonopy 4.13 for the interpolation, with our own scripts for the force constants and sums", "known_error": "In our tests of r²SCAN on insulators without moments, the highest optical frequency at Γ, without any longitudinal shift, was typically 1.3% from the measured one (91 crystals) and the entropy at 298 K 1.2% (62), with nine in ten within about 6 and 4%, but one soft polar mode was 30% too low."}, "notes": ["The force constants are from frozen waves at 8 distinct wavevectors, on a superlattice that is at least 10 Å across.", "The LO–TO splitting is from Born charges and ε∞ found by perturbation theory with r²SCAN.", "The optical frequencies at Γ are without the shift of the longitudinal modes.", "The sums over the modes are given whether or not the crystal survives to each temperature, and leave out anharmonicity and thermal expansion.", "The low modes, which move whole molecules or free atoms against one another, weren't tested against measurement.", "An instability between the calculated wavevectors could be missed, as could a weak one to a uniform strain.", "The Debye temperature is that of a Debye spectrum with the same mean frequency, and can lie far from the usual one, which rests on the sound waves.", "The dispersion's lines are in the reciprocal axes of the conventional cell, and run from Γ up to the wave that doubles the primitive cell. A point with * is interpolated, which is least sure for the lowest branches, and can make a real mode imaginary. At ζ = 0 the longitudinal modes have their shift for that direction. Only the lowest and the highest modes are listed, and … stands for the rest.", "Wavevectors q are in the reciprocal axes of the conventional cell.", "The remaining notes are on the crystal's structure and ground state.", "In a crystal of molecules, the gap in r²SCAN+rVV10 was typically 35 to 45% narrower than by G₀W₀ in our tests."], "caution": "Some of these results are doubtful; see the notes after them.", "structure": {"cell": {"a": 5.231, "b": 6.671, "c": 8.869, "alpha": 72.28, "beta": 74.31, "gamma": 84.94}, "sites": [["C", "2i", 0.1317, 0.4504, 0.2368], ["C", "2i", 0.168, 0.5482, 0.6954], ["C", "2i", 0.1623, 0.8939, 0.1501], ["C", "2i", 0.2687, 0.7517, 0.5666], ["C", "2i", 0.2992, 0.8829, 0.2807], ["H", "2i", 0.0529, 0.1008, 0.8047], ["H", "2i", 0.1942, 0.3186, 0.1858], ["H", "2i", 0.2324, 0.4332, 0.3331], ["H", "2i", 0.2098, 0.8885, 0.6116], ["H", "2i", 0.2284, 0.4173, 0.6431], ["H", "2i", 0.2308, 0.0333, 0.0472], ["H", "2i", 0.2646, 0.525, 0.7946], ["H", "2i", 0.4844, 0.7529, 0.5221], ["O", "2i", 0.1545, 0.7769, 0.4293], ["O", "2i", 0.4844, 0.043, 0.7439], ["S", "2i", 0.2636, 0.6752, 0.0643]], "relaxed_in": "r²SCAN+rVV10", "starting_structure": "a measured one from the Crystallography Open Database"}, "values": {"has_imaginary_modes": null, "highest_frequency_cm-1": 3133, "optical_frequencies_at_gamma_cm-1": [65, 70, 78, 81, 90, 103, 104, 123, 124, 158, 159, 186, 190, 229, 247, 253, 267, 283, 297, 301, 332, 442, 442, 481, 486, 593, 598, 700, 701, 710, 712, 744, 751, 798, 799, 828, 853, 889, 902, 922, 934, 968, 975, 1001, 1019, 1073, 1075, 1093, 1094, 1145, 1151, 1191, 1192, 1227, 1233, 1243, 1256, 1277, 1279, 1289, 1292, 1323, 1323, 1371, 1373, 1394, 1396, 1433, 1435, 1444, 1452, 1456, 1456, 1484, 1490, 1723, 1734, 3025, 3026, 3040, 3040, 3052, 3054, 3060, 3062, 3072, 3072, 3092, 3093, 3107, 3109, 3130, 3132], "highest_longitudinal_frequency_at_gamma_cm-1": 3133, "frequencies_at_zone_boundary_cm-1": {"q = (0, 0, 1/2)": [31, 46, 53, 53, 68, 72, 86, 91, 107, 110, 122, 123, 146, 165, 182, 193, 232, 242, 253, 266, 287, 295, 298, 333, 442, 443, 481, 488, 594, 597, 700, 702, 710, 712, 745, 751, 798, 799, 828, 852, 891, 902, 923, 934, 972, 973, 1002, 1024, 1073, 1075, 1093, 1095, 1152, 1161, 1190, 1195, 1225, 1242, 1243, 1252, 1279, 1281, 1292, 1304, 1323, 1324, 1371, 1373, 1394, 1396, 1432, 1436, 1444, 1452, 1455, 1457, 1484, 1490, 1729, 1730, 3025, 3025, 3040, 3040, 3052, 3054, 3060, 3062, 3071, 3072, 3093, 3093, 3107, 3109, 3130, 3132], "q = (0, 1/2, 1/2)": [31, 46, 48, 64, 77, 78, 81, 82, 92, 105, 113, 127, 154, 160, 188, 194, 234, 248, 256, 264, 290, 296, 296, 334, 442, 442, 480, 487, 593, 597, 698, 700, 710, 711, 748, 754, 796, 798, 828, 854, 890, 905, 919, 933, 968, 975, 1005, 1015, 1073, 1074, 1091, 1094, 1153, 1154, 1189, 1191, 1222, 1233, 1243, 1257, 1277, 1277, 1287, 1293, 1322, 1323, 1372, 1373, 1392, 1400, 1433, 1438, 1443, 1453, 1455, 1456, 1483, 1492, 1728, 1730, 3025, 3025, 3040, 3040, 3053, 3053, 3060, 3062, 3071, 3072, 3093, 3093, 3107, 3109, 3130, 3132], "q = (1/2, 0, 1/2)": [32, 53, 58, 75, 78, 85, 87, 95, 109, 111, 123, 133, 163, 165, 190, 192, 230, 247, 251, 268, 284, 293, 300, 335, 435, 441, 480, 487, 593, 598, 698, 702, 712, 714, 746, 752, 799, 800, 833, 855, 888, 904, 923, 932, 966, 973, 1010, 1019, 1072, 1072, 1090, 1093, 1137, 1162, 1188, 1193, 1227, 1236, 1245, 1253, 1279, 1279, 1288, 1292, 1309, 1310, 1369, 1369, 1392, 1397, 1432, 1438, 1450, 1451, 1452, 1457, 1484, 1493, 1734, 1737, 3026, 3026, 3040, 3040, 3052, 3054, 3060, 3062, 3070, 3071, 3094, 3095, 3107, 3109, 3130, 3132], "q = (1/2, 1/2, 0)": [47, 51, 54, 58, 72, 82, 96, 98, 108, 117, 121, 133, 168, 171, 191, 191, 224, 242, 253, 267, 287, 298, 302, 330, 436, 440, 482, 486, 593, 597, 697, 700, 710, 713, 749, 754, 796, 799, 834, 853, 891, 901, 923, 932, 968, 972, 1006, 1021, 1071, 1072, 1091, 1092, 1142, 1157, 1185, 1193, 1224, 1236, 1245, 1255, 1278, 1281, 1287, 1287, 1308, 1311, 1367, 1371, 1393, 1397, 1435, 1440, 1450, 1451, 1452, 1454, 1485, 1495, 1728, 1744, 3025, 3026, 3040, 3040, 3053, 3053, 3060, 3062, 3069, 3071, 3094, 3095, 3106, 3109, 3130, 3131], "q = (1/2, 0, 0)": [48, 58, 71, 73, 78, 87, 92, 102, 108, 109, 116, 138, 164, 175, 177, 194, 227, 240, 247, 263, 289, 296, 301, 330, 439, 439, 482, 487, 594, 598, 698, 702, 710, 716, 745, 753, 799, 800, 830, 855, 892, 904, 923, 931, 966, 975, 1008, 1020, 1072, 1073, 1090, 1092, 1147, 1152, 1187, 1195, 1228, 1233, 1246, 1258, 1278, 1279, 1289, 1290, 1308, 1310, 1369, 1369, 1392, 1397, 1433, 1438, 1450, 1451, 1453, 1456, 1484, 1493, 1726, 1750, 3025, 3026, 3040, 3040, 3052, 3054, 3060, 3062, 3069, 3071, 3094, 3095, 3107, 3109, 3130, 3131], "q = (0, 1/2, 0)": [48, 53, 55, 63, 69, 70, 86, 92, 102, 104, 116, 121, 156, 166, 184, 197, 226, 245, 249, 266, 289, 297, 299, 332, 440, 443, 481, 490, 594, 596, 696, 700, 709, 713, 746, 753, 796, 798, 831, 853, 888, 904, 921, 934, 972, 973, 1002, 1017, 1071, 1077, 1091, 1095, 1147, 1157, 1188, 1190, 1223, 1234, 1243, 1252, 1278, 1280, 1286, 1294, 1322, 1323, 1371, 1374, 1393, 1399, 1435, 1437, 1443, 1452, 1456, 1457, 1483, 1492, 1723, 1741, 3025, 3026, 3040, 3040, 3053, 3053, 3059, 3062, 3072, 3072, 3092, 3093, 3107, 3109, 3130, 3132], "q = (1/2, 1/2, 1/2)": [58, 62, 65, 71, 71, 82, 95, 108, 109, 111, 122, 128, 161, 176, 190, 191, 224, 245, 249, 267, 283, 291, 303, 333, 437, 440, 482, 487, 593, 596, 699, 700, 711, 712, 749, 754, 796, 800, 833, 855, 890, 900, 923, 933, 968, 972, 1008, 1019, 1071, 1072, 1090, 1093, 1147, 1154, 1187, 1191, 1227, 1230, 1244, 1259, 1276, 1280, 1284, 1296, 1309, 1310, 1368, 1371, 1393, 1396, 1435, 1440, 1450, 1450, 1453, 1454, 1484, 1494, 1730, 1742, 3026, 3026, 3040, 3040, 3053, 3053, 3060, 3062, 3070, 3071, 3094, 3095, 3106, 3109, 3130, 3131]}, "dispersion_cm-1": {"(ζ, 0, 0)": {"ζ = 0": [0, 0, 0, 65, 72, 78, 81, 90, 103, 104, 123, 124, 158, 159, 186, 190, 230, "…", 3093, 3107, 3109, 3130, 3133], "ζ = 1/4*": [26, 43, 54, 69, 77, 84, 88, 90, 104, 110, 117, 133, 160, 166, 182, "…", 3094, 3107, 3109, 3130, 3132], "ζ = 1/2": [47, 58, 71, 73, 78, 87, 92, 102, 108, 109, 116, 138, 164, 175, 177, "…", 3095, 3107, 3109, 3130, 3131]}, "(0, ζ, 0)": {"ζ = 0": [0, 0, 0, 65, 77, 78, 81, 90, 103, 104, 123, 124, 158, 159, 186, 191, 230, "…", 3093, 3107, 3109, 3130, 3132], "ζ = 1/4*": [28, 36, 45, 59, 76, 78, 83, 91, 99, 105, 119, 122, 158, 163, 184, "…", 3093, 3107, 3109, 3130, 3132], "ζ = 1/2": [48, 53, 55, 63, 69, 70, 86, 93, 102, 104, 116, 121, 156, 166, 184, "…", 3093, 3107, 3109, 3130, 3132]}, "(0, 0, ζ)": {"ζ = 0": [0, 0, 0, 65, 70, 78, 81, 90, 103, 104, 123, 124, 158, 159, 186, 190, 231, "…", 3093, 3107, 3109, 3130, 3132], "ζ = 1/4*": [19, 27, 48, 60, 64, 78, 83, 90, 103, 107, 120, 126, 152, 163, 183, "…", 3093, 3107, 3109, 3130, 3132], "ζ = 1/2": [31, 46, 53, 53, 68, 72, 86, 91, 107, 110, 122, 123, 146, 165, 182, 193, "…", 3093, 3107, 3109, 3130, 3132]}}, "density_of_states": {"bin_width_cm-1": 200, "percent_of_modes": [17, 8, 6, 8, 8, 10, 15, 8, 2, 0, 0, 0, 0, 0, 0, 17]}, "mean_frequency_cm-1": 1185, "mean_frequency_by_element_cm-1": {"C": 826, "H": 1688, "O": 519, "S": 285}, "debye_temperature_of_the_mean_frequency_K": 2273, "widest_gap_cm-1": 1266, "branch_groups": [{"branches": 12, "range_cm-1": [0, 138], "kinetic_energy_percent": {"C": 38, "O": 31, "S": 21, "H": 10}}, {"branches": 4, "range_cm-1": [146, 197], "kinetic_energy_percent": {"C": 46, "O": 25, "H": 22}}, {"branches": 1, "range_cm-1": [224, 234], "kinetic_energy_percent": {"S": 41, "O": 26, "C": 21, "H": 13}}, {"branches": 3, "range_cm-1": [240, 268], "kinetic_energy_percent": {"O": 33, "C": 30, "S": 21, "H": 15}}, {"branches": 3, "range_cm-1": [283, 303], "kinetic_energy_percent": {"C": 35, "H": 31, "S": 17, "O": 16}}, {"branches": 1, "range_cm-1": [330, 335], "kinetic_energy_percent": {"C": 40, "H": 27, "S": 25}}, {"branches": 2, "range_cm-1": [435, 444], "kinetic_energy_percent": {"C": 36, "H": 33, "O": 27}}, {"branches": 2, "range_cm-1": [480, 490], "kinetic_energy_percent": {"C": 48, "H": 29, "O": 13, "S": 10}}, {"branches": 2, "range_cm-1": [593, 598], "kinetic_energy_percent": {"C": 59, "O": 19, "S": 12, "H": 10}}, {"branches": 2, "range_cm-1": [696, 702], "kinetic_energy_percent": {"C": 59, "O": 15, "H": 14, "S": 12}}, {"branches": 2, "range_cm-1": [709, 716], "kinetic_energy_percent": {"H": 59, "C": 30}}, {"branches": 2, "range_cm-1": [744, 754], "kinetic_energy_percent": {"C": 49, "H": 32, "S": 13}}, {"branches": 2, "range_cm-1": [796, 801], "kinetic_energy_percent": {"C": 75, "H": 12}}, {"branches": 1, "range_cm-1": [828, 834], "kinetic_energy_percent": {"H": 40, "C": 34, "O": 25}}, {"branches": 1, "range_cm-1": [852, 856], "kinetic_energy_percent": {"H": 38, "C": 31, "O": 29}}, {"branches": 1, "range_cm-1": [888, 892], "kinetic_energy_percent": {"C": 50, "H": 45}}, {"branches": 1, "range_cm-1": [900, 905], "kinetic_energy_percent": {"C": 50, "H": 42}}, {"branches": 1, "range_cm-1": [919, 924], "kinetic_energy_percent": {"H": 48, "C": 42}}, {"branches": 1, "range_cm-1": [931, 934], "kinetic_energy_percent": {"H": 41, "C": 39, "O": 19}}, {"branches": 2, "range_cm-1": [966, 975], "kinetic_energy_percent": {"O": 42, "C": 37, "H": 20}}, {"branches": 2, "range_cm-1": [1001, 1026], "kinetic_energy_percent": {"C": 53, "H": 25, "O": 21}}, {"branches": 2, "range_cm-1": [1070, 1077], "kinetic_energy_percent": {"H": 48, "C": 48}}, {"branches": 2, "range_cm-1": [1090, 1095], "kinetic_energy_percent": {"C": 60, "H": 36}}, {"branches": 2, "range_cm-1": [1137, 1163], "kinetic_energy_percent": {"H": 62, "C": 26, "O": 11}}, {"branches": 2, "range_cm-1": [1185, 1196], "kinetic_energy_percent": {"H": 78, "C": 19}}, {"branches": 4, "range_cm-1": [1222, 1259], "kinetic_energy_percent": {"H": 77, "C": 20}}, {"branches": 6, "range_cm-1": [1276, 1324], "kinetic_energy_percent": {"H": 74, "C": 23}}, {"branches": 2, "range_cm-1": [1367, 1374], "kinetic_energy_percent": {"H": 69, "C": 30}}, {"branches": 2, "range_cm-1": [1391, 1400], "kinetic_energy_percent": {"H": 68, "C": 29}}, {"branches": 6, "range_cm-1": [1432, 1458], "kinetic_energy_percent": {"H": 91}}, {"branches": 2, "range_cm-1": [1483, 1495], "kinetic_energy_percent": {"H": 92}}, {"branches": 2, "range_cm-1": [1723, 1759], "kinetic_energy_percent": {"C": 65, "O": 34}}, {"branches": 2, "range_cm-1": [3025, 3026], "kinetic_energy_percent": {"H": 95}}, {"branches": 2, "range_cm-1": [3040, 3041], "kinetic_energy_percent": {"H": 95}}, {"branches": 4, "range_cm-1": [3052, 3063], "kinetic_energy_percent": {"H": 95}}, {"branches": 2, "range_cm-1": [3069, 3073], "kinetic_energy_percent": {"H": 91}}, {"branches": 2, "range_cm-1": [3092, 3095], "kinetic_energy_percent": {"H": 90}}, {"branches": 2, "range_cm-1": [3106, 3109], "kinetic_energy_percent": {"H": 90}}, {"branches": 2, "range_cm-1": [3130, 3133], "kinetic_energy_percent": {"H": 90}}], "zero_point_energy_meV_per_atom": 220.3, "vibrational_free_energy_meV_per_atom": {"50 K": 220, "100 K": 219, "200 K": 213, "298 K": 204, "600 K": 159, "1000 K": 64}, "vibrational_entropy_J_per_K_mol_atoms": {"50 K": 1.3, "100 K": 3.5, "200 K": 7.1, "298 K": 10.2, "600 K": 18.4, "1000 K": 27.1}, "isochoric_heat_capacity_J_per_K_mol_atoms": {"50 K": 2.2, "100 K": 4.1, "200 K": 6.5, "298 K": 8.9, "600 K": 14.9, "1000 K": 19.0}, "isochoric_specific_heat_at_298_K_J_per_g_K": 1.07, "mean_on_site_force_constant_N_per_m": {"C": 786, "H": 227, "O": 471, "S": 277}, "rms_displacement_along_one_axis_at_298_K_Å": null, "rms_displacement_along_one_axis_at_0_K_Å": null, "rms_displacement_by_axis_at_298_K_Å": null}, "ground_state": {"method": "r²SCAN+rVV10", "program": "dft", "energy_above_hull_meV_per_atom": 146, "magnetic_order": "none"}, "notes_on_the_results": {"notes": ["The zone's boundary is listed only where a wave doubles the cell. The softest mode there has 36% of its kinetic energy on S, 32% on C and 27% on O.", "A mode at Γ or on the zone's boundary is too soft, beside the calculation's noise, to be sure of its frequency or that it's real, so the displacements are unsettled and may be far off, and the sums at 50 to 200 K are less sure than the rest.", "The remaining notes are on the crystal's structure and ground state.", "Its volume ends 6% smaller than in the measured structure from which it began. The calculation leaves out thermal and zero-point expansion."]}, "run_times": {"this_property": ["r²SCAN+rVV10 single point, 433 runs: from 4 s (32 atoms, 48 k-points) to 40 s (64 atoms, 24 k-points) on 16 vCPUs, summing to 85 min.", "r²SCAN DFPT permittivity and Born charges with their ground state (32 atoms, 36 k-points, further k-points of its own for the field's response): 12 s on 16 vCPUs (AMD EPYC).", "phonopy, phonon spectrum and thermal properties from given force constants (32 atoms): 22 s on 4 vCPUs (AMD EPYC).", "phonopy, phonon density of states from given force constants (32 atoms): 9 s on 4 vCPUs (AMD EPYC).", "phonopy, phonon dispersion from given force constants (32 atoms): 2 s on 4 vCPUs (AMD EPYC).", "Together these used 23 vCPU-hours."]}}